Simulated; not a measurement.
{"formula": "BaAg2Te2", "space_group": "Pnma", "property": "orbital make-up of the electronic states", "method": {"name": "r²SCAN+rVV10, with Löwdin's projections of the states", "program": "our DFT code", "known_error": "In our tests on 61 crystals, our DFT code and VASP agreed within 0.05 eV on a centre and 1 point on a share nine times in ten, but another choice of orbitals often changes a share by 10 to 60% of itself, and typically moves a centre by 0.1 eV, or by 0.3 for an early metal's d and 0.7 for a metal's p."}, "notes": ["Our DFT code projects the states on free atoms' orbitals, made orthogonal by Löwdin's method, and our own script averages over energy, so counts and shares are approximate.", "A shell's centre is the mean energy of the middle 80% of its filled states, over all its element's atoms, and its marks are the means around their 10% and 90% points. Its count includes its share of the bonds, so a formally empty shell has one too.", "Energies are from the valence-band top, and states are counted down to −12 eV, or −17 for Ba 5p, Te 5s and Te 5p. A shell may have gaps between its marks, so its centre is a mean and needn't be a level. Weight in a distant band can pull a mark far out, and the centre too.", "The shares of the highest filled and the lowest empty state are means over any states that are degenerate with them. Those within 0.3 eV can differ, since a flatter band nearby can outweigh that state.", "The rest of the states lies in shells that aren't named, such as most elements' outer s, or in no orbital, as between the atoms. At the lowest empty state it is so large that the named shells are a poor description. Most metals' empty p shells aren't projected on, so their neighbours' counts and shares take in part of that weight.", "The empty d shell of Ba is projected on for the shares, and not for the counts.", "The d shell of Ba is wide enough to take in part of the neighbours' states, so its weight in the filled states can be too high.", "These states are calculated without spin–orbit coupling, which would split Ba 5p and Te 5p.", "The remaining notes are on the crystal's structure and ground state.", "r²SCAN+rVV10 puts Cu's and Ag's filled d levels too high, so such a compound's gap is typically 0.6 to 1.1 eV too narrow, and can close.", "With spin–orbit coupling a gap in r²SCAN+rVV10 is usually too narrow, so it needn't be nearer the real one than the gap without."], "caution": "The crystal's structure or ground state is in some doubt; see the notes after the results.", "values": {"filled_shells": {"Ag 4d": {"electrons_per_atom": 9.9, "centre_eV": -4.38, "lower_mark_eV": -5.2, "upper_mark_eV": -2.9}, "Ba 5p": {"electrons_per_atom": 6.0, "centre_eV": -13.73, "lower_mark_eV": -13.9, "upper_mark_eV": -13.3}, "Te 5s": {"electrons_per_atom": 1.8, "centre_eV": -11.14, "lower_mark_eV": -11.6, "upper_mark_eV": -8.6}, "Te 5p": {"electrons_per_atom": 5.1, "centre_eV": -2.56, "lower_mark_eV": -5.1, "upper_mark_eV": -0.8}}, "shares_within_0.3_eV_of_the_valence_band_top_percent": {"Te 5p": 73, "Ag 4d": 18, "Ba 5d": 5, "the rest": 3}, "shares_within_0.3_eV_of_the_conduction_band_bottom_percent": {"Ba 5d": 39, "Te 5p": 17, "Te 5s": 10, "Ag 4d": 2, "the rest": 32}, "shares_of_the_highest_filled_state_percent": {"Te 5p": 77, "Ag 4d": 18, "Ba 5d": 3, "the rest": 1}, "shares_of_the_lowest_empty_state_percent": {"Te 5s": 24, "Te 5p": 21, "Ba 5d": 8, "Ag 4d": 3, "the rest": 44}}, "structure": {"cell": {"a": 10.908, "b": 4.602, "c": 11.824}, "sites": [["Ag", "4c", 0.0566, 0.25, 0.0816], ["Ag", "4c", 0.0574, 0.25, 0.5475], ["Ba", "4c", 0.2543, 0.25, 0.8066], ["Te", "4c", 0.3149, 0.25, 0.5196], ["Te", "4c", 0.4794, 0.25, 0.1886]], "relaxed_in": "r²SCAN+rVV10", "starting_structure": "a calculated one from the Materials Project"}, "ground_state": {"method": "r²SCAN+rVV10", "program": "our DFT code", "energy_above_hull_meV_per_atom": 0, "magnetic_order": "none"}, "notes_on_the_results": {"notes": ["The highest energy at which Ba 5p holds most of the states is −13.58 eV, and the next band begins 1.80 eV above that.", "The remaining notes are on the crystal's structure and ground state.", "An estimate puts this formula's other structure higher. It rests on a stored DFT result in VASP's r²SCAN+rVV10, shifted by a fit to the scale of our DFT code's r²SCAN+rVV10. Only the shift depends on a structure that a learned potential relaxed.", "The ground state's band edges weren't searched for again with spin–orbit coupling, so its gap with that may be too wide."]}, "run_times": {"this_property": ["Our DFT code, r²SCAN+rVV10 single point with density of states, 2 runs (20 atoms, 54 k-points, 300-point k-mesh for the density of states): 60 s each on 16 vCPUs (AMD EPYC).", "Of these, the runs added for the analysis of the shells (methods run: r²SCAN+rVV10) used 16 vCPU-minutes.", "Of these, the runs added for the analysis of the band edges (methods run: r²SCAN+rVV10) used 16 vCPU-minutes.", "A calculation may also rest on runs that weren't added for it."]}}